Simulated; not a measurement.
{"formula": "PbZnIn2Br6", "space_group": "R-3", "property": "electric field gradients and quadrupole couplings", "method": {"name": "r²SCAN+rVV10", "program": "dft", "known_error": "In our tests on 74 crystals, 83 quadrupole couplings of various elements lay typically 10% from the measured ones, and within 25% four times in five, though small ones can be far off."}, "notes": ["The gradients are for atoms at rest. Vzz is the tensor's principal value of largest size. A coupling is the size of eQVzz/h, for the isotope's tabulated quadrupole moment Q (Stone, IAEA, INDC(NDS)-0833, 2021).", "Spin–orbit coupling is left out, which can move the gradients at and beside Pb and In. In our tests it moved some heavy elements' by next to nothing, and Bi's in Bi₂Se₃ by over half.", "We haven't compared a gradient at Pb with measurement, so the known error doesn't cover it.", "The remaining notes are on the crystal's structure and ground state.", "Without spin–orbit coupling, the gap in r²SCAN+rVV10 of a halide of Tl or Pb is typically about 10% too narrow.", "With spin–orbit coupling a gap in r²SCAN+rVV10 is usually too narrow, so it needn't be nearer the real one than the gap without."], "caution": "The crystal's structure or ground state is in some doubt; see the notes after the results.", "values": {"sites": {"Pb": {"Vzz_1e21_V_per_m2": 8.81, "asymmetry": 0.0}, "Zn": {"Vzz_1e21_V_per_m2": 0.157, "asymmetry": 0.0, "isotope": "67Zn", "quadrupole_coupling_size_MHz": 0.463, "highest_NQR_line_MHz": 0.139}, "In": {"Vzz_1e21_V_per_m2": 0.59, "asymmetry": 0.0, "isotope": "115In", "quadrupole_coupling_size_MHz": 11.0, "highest_NQR_line_MHz": 1.83}, "Br": {"Vzz_1e21_V_per_m2": 19.9, "asymmetry": 0.03, "Vzz_axis": "towards a neighbouring Zn", "isotope": "79Br", "quadrupole_coupling_size_MHz": 149, "highest_NQR_line_MHz": 74.4}}}, "structure": {"cell": {"a": 7.889, "c": 17.764}, "sites": [["Pb", "3a", 0, 0, 0], ["Zn", "3b", 0, 0, 0.5], ["In", "6c", 0, 0, 0.2719], ["Br", "18f", 0.0367, 0.4354, 0.2508]], "relaxed_in": "r²SCAN+rVV10", "starting_structure": "a calculated one from the Alexandria database"}, "ground_state": {"method": "r²SCAN+rVV10", "program": "dft", "energy_above_hull_meV_per_atom": 78, "magnetic_order": "none"}, "notes_on_the_results": {"notes": ["Among the atoms of Br, Vzz lies along 3 different directions.", "By Löwdin's projections, Br's p orbital along the axis of Vzz holds 1.73 electrons, and the two across it 1.86 each on average. These counts move charge from anions to cations, so they compare only between sites with like neighbours, and to about 0.03 electron. In our tests an imbalance of under 0.2 electron followed the gradient poorly.", "The remaining notes are on the crystal's structure and ground state.", "The crystal's relaxation moved far from the starting structure.", "The crystal's relaxation began in space group R3 with 10 atoms in the primitive cell, and ended within 0.03 Å of the higher symmetry of space group R-3."]}, "run_times": {"this_property": ["r²SCAN+rVV10 single point with electric field gradients (10 atoms, 5×5×5 k-mesh): 31 s on 4 vCPUs (Intel Xeon).", "r²SCAN+rVV10 single point (10 atoms, 5×5×5 k-mesh): 32 s on 4 vCPUs (Intel Xeon).", "Together these used 4.2 vCPU-minutes."]}}